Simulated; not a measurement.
{"formula": "Pd14GaGe", "space_group": "Amm2", "property": "plasma frequency and Fermi velocity", "method": {"name": "r²SCAN", "program": "The DFT code and BoltzTraP2 26.3.1", "known_error": "In our tests on 28 metals, its plasma frequencies missed the measured ones by 13% in the median and were mostly too high, most of all in the magnets Fe and FeSn, at 1.7 and 2.6 times the measured."}, "notes": ["BoltzTraP2 interpolated the bands from 7443 irreducible k-points. The sums over the Fermi surface are at 300 K, without spin–orbit coupling. The plasma frequency is Drude's, unscreened. All electrons are taken to have one mean free path λ, which isn't calculated. Correlations that make electrons heavier are left out."], "structure": {"cell": {"a": 8.884, "b": 5.812, "c": 9.234}, "sites": [["Pd", "2a", 0, 0, 0], ["Pd", "2a", 0, 0, 0.4969], ["Pd", "4c", 0.2451, 0, 0.6853], ["Pd", "4c", 0.2462, 0, 0.1895], ["Pd", "4d", 0, 0.2486, 0.7518], ["Pd", "4e", 0.5, 0.249, 0.6509], ["Pd", "8f", 0.2713, 0.2466, 0.9362], ["Ga", "2b", 0.5, 0, 0.389], ["Ge", "2b", 0.5, 0, 0.8845]], "relaxed_in": "r²SCAN", "starting_structure": "a calculated one from the Alexandria database"}, "values": {"plasma_frequency_eV": 3.32, "rms_fermi_velocity_1e5_m_per_s": 2.39, "resistivity_times_mean_free_path_1e-16_ohm_m2": 12.6, "lowest_plasma_frequency_eV": 3.02, "highest_plasma_frequency_eV": 3.61, "resistivity_times_mean_free_path_along_best_axis_1e-16_ohm_m2": 11.2, "resistivity_times_mean_free_path_along_worst_axis_1e-16_ohm_m2": 14.6}, "ground_state": {"method": "r²SCAN", "program": "dft", "energy_above_hull_meV_per_atom": 66, "magnetic_order": "none"}, "notes_on_the_results": {"notes": ["The plasma frequency is 3.61 eV along b, 3.29 along c and 3.02 along a, with a root mean square of 3.32. On their own k-mesh, these sums have 1.10 states per eV and atom at the Fermi level.", "The resistivity times λ is 11.2 × 10⁻¹⁶ Ω m² along b, 12.5 along c and 14.6 along a, with a harmonic mean of 12.6."]}, "run_times": {"this_property": ["r²SCAN single point with band energies, 28 runs (16 atoms, 180 k-points): from 33 s (bands at 70 k-points) to 3.0 min (bands at 573 k-points) on 16 vCPUs (Intel Xeon), summing to 56 min.", "BoltzTraP2, band interpolation and Boltzmann transport, 5 runs (16 atoms): from 5 s (17 bands, 406 irreducible k-points) to 52 s (17 bands, 2,763 irreducible k-points) on 4 vCPUs (AMD EPYC), summing to 80 s.", "BoltzTraP2, band interpolation and Boltzmann transport (16 atoms, 17 bands, 7,443 irreducible k-points): 3.5 min on 32 vCPUs (AMD EPYC).", "Together these used 17 vCPU-hours."]}}